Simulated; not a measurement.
{"formula": "Sr2Pt5Si4", "space_group": "Fmmm", "property": "electric field gradients and quadrupole couplings", "method": {"name": "r²SCAN", "program": "dft", "known_error": "These runs use's own PAW data, which differ from the ground state's."}, "notes": ["The gradients are for atoms at rest. Vzz is the tensor's principal value of largest size. A coupling is the size of eQVzz/h, for the isotope's tabulated quadrupole moment Q (Stone, IAEA, INDC(NDS)-0833, 2021). A site's number counts its element's sites in the structure's order.", "Spin–orbit coupling is left out, which can move the gradients at and beside Pt. In our tests it moved some heavy elements' by next to nothing, and Bi's in Bi₂Se₃ by over half."], "caution": "Some of these results are doubtful; see the notes after them.", "values": {"sites": {"Sr": {"Vzz_1e21_V_per_m2": 3.04, "asymmetry": 0.81, "isotope": "87Sr", "quadrupole_coupling_size_MHz": 22.4, "highest_NQR_line_MHz": 3.53}, "Pt1": {"Vzz_1e21_V_per_m2": -10.5, "asymmetry": 0.2, "Vzz_axis": "along c"}, "Pt2": {"Vzz_1e21_V_per_m2": -10.1, "asymmetry": 0.84, "Vzz_axis": "at 62° to its shortest bond (to Si)"}, "Pt3": {"Vzz_1e21_V_per_m2": 5.93, "asymmetry": 0.8, "Vzz_axis": "along b"}, "Si": {"Vzz_1e21_V_per_m2": -3.51, "asymmetry": 0.61}}}, "structure": {"cell": {"a": 5.552, "b": 10.367, "c": 14.502}, "sites": [["Sr", "8i", 0, 0, 0.3649], ["Pt", "4a", 0, 0, 0], ["Pt", "8e", 0.25, 0.25, 0], ["Pt", "8f", 0.25, 0.25, 0.25], ["Si", "16m", 0, 0.1637, 0.1256]], "relaxed_in": "r²SCAN", "starting_structure": "a calculated one from the Alexandria database"}, "ground_state": {"method": "r²SCAN", "program": "dft", "energy_above_hull_meV_per_atom": 99, "magnetic_order": "none"}, "notes_on_the_results": {"notes": ["By Löwdin's projections in the DFT code, Pt1's d orbitals hold 9.00 electrons, and dxy + dx²−y² − (dxz + dyz)/2 − dz² is +0.17, with z along the axis of Vzz; Pt2's d orbitals hold 8.97 electrons, and dxy + dx²−y² − (dxz + dyz)/2 − dz² is +0.04, with z along the axis of Vzz; Pt3's d orbitals hold 8.98 electrons, and dxy + dx²−y² − (dxz + dyz)/2 − dz² is −0.18, with z along the axis of Vzz. These counts move charge from anions to cations, so they compare only between sites with like neighbours, and to about 0.03 electron. A positive imbalance makes Vzz more positive, but uneven p orbitals, which aren't counted, often outweigh it.", "The gradient at Pt1, Pt2 and Pt3 is what is left of large parts that cancel.", "At Sr and Si, a coarser mesh of k-points may change the gradient by up to a quarter, or by 0.04 × 10²¹ V/m² where it is small.", "We haven't compared a gradient at Pt1, Pt2 and Pt3 with measurement, so the known error doesn't cover it.", "Where the asymmetry is near 1, Vzz's sign and axis say little."]}, "run_times": {"this_property": ["r²SCAN single point with electric field gradients (11 atoms, 864 k-points): 82 s on 4 vCPUs (Intel Xeon).", "r²SCAN single point with electric field gradients on a coarser k-mesh as a check (11 atoms, 480 k-points): 42 s on 4 vCPUs (Intel Xeon).", "r²SCAN single point (11 atoms, 480 k-points): 15 s on 16 vCPUs (AMD EPYC).", "Together these used 12 vCPU-minutes."]}}